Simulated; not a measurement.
{"formula": "CsGa2H3P2O10", "space_group": "P2_1/c", "property": "electric field gradients and quadrupole couplings", "method": {"name": "r²SCAN", "program": "dft", "known_error": "In our tests on 74 crystals, 83 quadrupole couplings of various elements lay typically 10% from the measured ones, and within 25% four times in five, though small ones can be far off."}, "notes": ["The gradients are for atoms at rest. Vzz is the tensor's principal value of largest size. A coupling is the size of eQVzz/h, for the isotope's tabulated quadrupole moment Q (Stone, IAEA, INDC(NDS)-0833, 2021). A site's number counts its element's sites in the structure's order.", "Our tests had no ²H. Where water or a CH₃, NH₃ or NH₄ group turns, a measured coupling is an average, and can be far smaller.", "The remaining notes are on the crystal's structure and ground state.", "The gap in r²SCAN is typically 20 to 30% too narrow, by our tests."], "caution": "Some of these results are doubtful; see the notes after them.", "structure": {"cell": {"a": 4.519, "b": 5.994, "c": 16.068, "beta": 93.23}, "sites": [["Cs", "2a", 0, 0, 0], ["Ga", "4e", 0.0025, 0.1382, 0.747], ["H", "2d", 0.5, 0, 0.5], ["H", "4e", 0.3857, 0.6116, 0.3184], ["P", "4e", 0.4558, 0.6173, 0.1437], ["O", "4e", 0.1709, 0.6086, 0.3139], ["O", "4e", 0.246, 0.1135, 0.3009], ["O", "4e", 0.2877, 0.6726, 0.6675], ["O", "4e", 0.288, 0.0991, 0.66], ["O", "4e", 0.4698, 0.1403, 0.4477]], "relaxed_in": "r²SCAN", "starting_structure": "a calculated one from the Open Quantum Materials Database"}, "values": {"sites": {"Cs": {"Vzz_1e21_V_per_m2": -9.64, "asymmetry": 0.21, "isotope": "133Cs", "quadrupole_coupling_size_MHz": 0.799, "highest_NQR_line_MHz": 0.171}, "Ga": {"Vzz_1e21_V_per_m2": 5.12, "asymmetry": 0.69, "Vzz_axis": "at 88° to its shortest bond (to O)", "isotope": "69Ga", "quadrupole_coupling_size_MHz": 21.2, "highest_NQR_line_MHz": 11.4}, "H1": {"Vzz_1e21_V_per_m2": 0.62, "asymmetry": 0.36, "isotope": "2H", "quadrupole_coupling_size_MHz": 0.043, "highest_NQR_line_MHz": 0.036}, "H2": {"Vzz_1e21_V_per_m2": 4.0, "asymmetry": 0.02, "isotope": "2H", "quadrupole_coupling_size_MHz": 0.276, "highest_NQR_line_MHz": 0.209}, "P": {"Vzz_1e21_V_per_m2": 2.17, "asymmetry": 0.38}, "O1": {"Vzz_1e21_V_per_m2": 10.5, "asymmetry": 0.85, "isotope": "17O", "quadrupole_coupling_size_MHz": 6.52, "highest_NQR_line_MHz": 1.77}, "O2": {"Vzz_1e21_V_per_m2": 9.65, "asymmetry": 0.97, "isotope": "17O", "quadrupole_coupling_size_MHz": 5.97, "highest_NQR_line_MHz": 1.59}, "O3": {"Vzz_1e21_V_per_m2": 9.59, "asymmetry": 0.4, "isotope": "17O", "quadrupole_coupling_size_MHz": 5.94, "highest_NQR_line_MHz": 1.73}, "O4": {"Vzz_1e21_V_per_m2": 9.61, "asymmetry": 0.46, "isotope": "17O", "quadrupole_coupling_size_MHz": 5.95, "highest_NQR_line_MHz": 1.72}, "O5": {"Vzz_1e21_V_per_m2": 9.92, "asymmetry": 0.45, "isotope": "17O", "quadrupole_coupling_size_MHz": 6.14, "highest_NQR_line_MHz": 1.78}}}, "ground_state": {"method": "r²SCAN", "program": "dft", "energy_above_hull_meV_per_atom": 0, "magnetic_order": "none"}, "notes_on_the_results": {"notes": ["By Löwdin's projections, Ga's p orbital along the axis of Vzz holds 0.40 electrons, and the two across it 0.42 each on average. These counts move charge from anions to cations, so they compare only between sites with like neighbours, and to about 0.03 electron. In our tests an imbalance of under 0.2 electron followed the gradient poorly.", "Where the asymmetry is near 1, Vzz's sign and axis say little."]}, "run_times": {"this_property": ["r²SCAN single point with electric field gradients (36 atoms, 100 k-points): 11 s on 16 vCPUs (Intel Xeon).", "r²SCAN single point (36 atoms, 100 k-points): 36 s on 16 vCPUs (Intel Xeon).", "Together these used 13 vCPU-minutes."]}}